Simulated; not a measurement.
{"subject": "A step of wet etching: the Ge–Ge bond of Ge(OGeH₃)₂(GeH₃)–GeH₃, attacked in water by HF, with 3 further water molecules", "context": "The cluster is a free molecule that stands for one site of germanium under its native oxide, with no lattice to hold it. The etchant is met in dilute HF. Clusters and etchants are crossed systematically, so this needn't be a workable etch, and one step's rate isn't a film's etch rate.", "cluster_smiles": "[GeH3][O][Ge:1]([GeH3])([O][GeH3])[GeH3:2]", "etchant_smiles": "[FH:3]", "numbered_atoms": "1 is the centre, 2 leaves it, and 3 or an atom like it attacks. Protons on N, O, S and halogens are free to move, so the names are of the starting forms.", "total_charge": 0, "method": {"search": "A learned potential (OrbMol-v2), with a correction for the solvent that we fitted to DFT, searched at random for the complexes, intermediates and saddles, with protons passing directly or by way of the other molecules. It kept only paths on which the named etchant breaks the named bond, though a water may bind the centre too, and which leave the cluster's other bonds whole. So an attack by another of the molecules, on another bond or on a capping group may be faster. Most of that search ran on a quicker network that we taught to copy the potential, which then refined the lowest. All structures are closed shells, so no path by way of radicals, or of the solid's own electrons and holes, was searched.", "structures_and_vibrations": "B3LYP-D4 in PySCF, in a C-PCM continuum of water with SMD's radii (but at least 2 Å for metals), then converged the lowest candidates, followed each saddle downhill to both its ends by relaxations in short steps, and gave the vibrations, by differences of its forces. Its basis is def2-SVP on H to F, and def2-TZVP on heavier atoms without the main groups' f functions, with diffuse functions on N, chalcogens and halogens. Every structure, vibration and energy here is from DFT or beyond. ", "energies": "Final energies are single points by PySCF, in the def2-TZVPD basis with density fitting, in SMD's continuum of water at 25 °C, with SMD18's radii for Br and I and at least 2 Å for each metal. Elements past Kr have def2's scalar-relativistic core potentials, and there is no other relativity, no spin–orbit coupling and no counterpoise correction. The second continuum is C-PCM, with 1.2 times the van der Waals radii (1.32 Å for H, and at least 2.4 Å for metals) and no surface tensions. The values in a vacuum are on the same structures. There most ions with two or more negative charges don't bind their last electrons, which only the basis holds in.", "charges_and_bond_orders": "Charges, Wiberg's bond orders (both in intrinsic atomic orbitals) and frontier levels are ωB97M-V's in SMD. Atoms are numbered by their lines in that point's own structure, and angles are in degrees.", "free_energies": "A free energy adds to each method's energy the zero-point and thermal terms of a rigid rotor and harmonic oscillator, with Grimme's free-rotor entropy for soft modes, at 1 mol/L. Each state is the lowest arrangement that was found for it, with no symmetry number or entropy of conformers, so values are for one bond. Changes of conformer and of hydrogen bonds, the moves of protons away from an intermediate's centre or within the reactants' and products' complexes, and a metal's uptake of water are all taken to be fast.", "barriers_and_rates": "The barrier is the largest rise in free energy along the path, from the separate reactants, their complex, or any intermediate that is reached before that rise's top. B3LYP-D4, with estimated thermal terms, judges which minima off the path are so reached. But where such a minimum seemed deep enough to raise the barrier, and its way in lay within about 30 kJ/mol of that top, ωB97M-V at 25 °C settles it for all methods. Every method's barrier is along the path that is lowest by ωB97M-V, which needn't be its own lowest. Rates are Eyring's, with no tunnelling or recrossing. The continuum is that of pure water at 25 °C at every temperature, which is a rough stand-in for a hot or concentrated bath, and its own entropy is counted in the energy. Bringing molecules together costs a gas's entropy here, so a barrier from the separate reactants probably grows too fast with temperature, by roughly 15 kJ/mol in 100 K, and these rates give no reliable activation energy."}, "known_errors": "These calculations missed their check against measurements, in every method. On 31 measured rates of molecules in water, ωB97M-V's barriers are 13 kJ/mol (17%) off on average, which is over a hundredfold in rate. It orders 49 of 53 clearly different pairs of molecules' rates rightly, but its differences are about as far off as the measured ones are large. Against 19 etch rates of Si, Ge and their compounds, each taken as one site's barrier, it's 27 kJ/mol (30%) off, and orders only 16 of 21 clear pairs rightly, so it doesn't predict selectivities. Its 22 activation energies are 30 kJ/mol (51%) too low on average. No molecule tested an oxidation, fluoride's attack on Si, or any bond of Si or Ge but Si–O, and nothing tested HfO₂, ZrO₂, a low-k film or any III–V compound but AlN. For bonds of Ge, ωB97M-V rightly makes SiGe slower than Si in TMAH, but with a barrier 40 kJ/mol (46%) too high. That of Ge in H₂O₂ is 57 (83%) too high, which wrongly makes it slower than Si there, though it really etches far faster. In our own tests, three new searches in place of the one, with an earlier and less thorough way of following them up, moved 102 barriers by 4 kJ/mol (6%) on average, 13 of them by over 10, and by at most 26. Converging and vibrating the structures again in a triple-zeta basis on every atom moved 21 smaller cases' barriers by 1.2 kJ/mol (1.4%) on average, and by at most 4. The forces leave out the grid's response. Adding it, on a finer grid, moved 34 structures' free energies by 0.3 kJ/mol on average (0.4% of a typical barrier), and by at most 3.", "separate_reactants": {"about": "The zero of every level is the cluster alone at 1 mol/L, and the etchant together with its waters at 1 mol/L, each in the continuum.", "cluster": {"centre": "Ge3", "centre's_charge": 0.91, "centre's_neighbours": [{"atoms": "Ge3–Ge5", "group": "GeH₃, which leaves", "length_ang": 2.447, "bond_order": 0.93, "charge": 0.26}, {"atoms": "Ge3–O2", "group": "O(Ge)", "length_ang": 1.816, "bond_order": 0.75, "charge": -0.95, "hydrogen_bonds_accepted": 0, "angle_from_the_leaving_atom": 105}, {"atoms": "Ge3–Ge4", "group": "GeH₃", "length_ang": 2.448, "bond_order": 0.92, "charge": 0.26, "angle_from_the_leaving_atom": 121}, {"atoms": "Ge3–O6", "group": "O(Ge)", "length_ang": 1.815, "bond_order": 0.75, "charge": -0.94, "hydrogen_bonds_accepted": 0, "angle_from_the_leaving_atom": 111}], "highest_filled_eV": -8.86, "lowest_empty_eV": 0.987}, "etchant_with_its_waters": {"molecules": "HF + 3 H₂O", "highest_filled_eV": -11.694}}, "mechanism": "associative: the centre takes a new group, and the bond breaks afterwards", "lowest_path_found": [{"point": "the reactants' complex", "molecules": "Ge₅H₁₂O₂ + HF + 3 H₂O", "free_energy_at_25_C_kJ_per_mol": {"ωB97M-V": 15.2, "PBE0-D3(BJ)": 12.1, "r²SCAN-D4": 13.3, "LC-ωPBE-D3(BJ)": 12.7, "ωB97M-V in C-PCM": 32.6}, "energy_without_thermal_terms_by_ωB97M-V_kJ_per_mol": -47.0, "centre": "Ge3", "centre's_charge": 0.88, "centre's_neighbours": [{"atoms": "Ge3–Ge7", "group": "GeH₃, which leaves", "length_ang": 2.455, "bond_order": 0.93, "charge": 0.26}, {"atoms": "Ge3–O2", "group": "O(Ge)", "length_ang": 1.836, "bond_order": 0.71, "charge": -0.88, "hydrogen_bonds_accepted": 2, "angle_from_the_leaving_atom": 110}, {"atoms": "Ge3–Ge4", "group": "GeH₃", "length_ang": 2.443, "bond_order": 0.94, "charge": 0.28, "angle_from_the_leaving_atom": 120}, {"atoms": "Ge3–O5", "group": "O(Ge)", "length_ang": 1.821, "bond_order": 0.74, "charge": -0.9, "hydrogen_bonds_accepted": 1, "angle_from_the_leaving_atom": 110}]}, {"point": "saddle 1", "what": "Between the two ends of its descents, Ge3–F8 forms, H24 moves from O10 to O11 and H28 moves from F8 to O10.", "unstable_mode_per_cm": "251i", "that_mode_mostly_changes": ["O10–H24", "O11–H24"], "free_energy_at_25_C_kJ_per_mol": {"ωB97M-V": 69.3, "PBE0-D3(BJ)": 72.3, "r²SCAN-D4": 58.7, "LC-ωPBE-D3(BJ)": 69.6, "ωB97M-V in C-PCM": 71.7}, "energy_without_thermal_terms_by_ωB97M-V_kJ_per_mol": 8.3, "centre": "Ge3", "centre's_charge": 0.92, "centre's_neighbours": [{"atoms": "Ge3–Ge7", "group": "GeH₃, which leaves", "length_ang": 2.448, "bond_order": 0.92, "charge": 0.25}, {"atoms": "Ge3–O2", "group": "O(Ge)", "length_ang": 1.918, "bond_order": 0.55, "charge": -0.93, "hydrogen_bonds_accepted": 1, "angle_from_the_leaving_atom": 97}, {"atoms": "Ge3–Ge4", "group": "GeH₃", "length_ang": 2.443, "bond_order": 0.92, "charge": 0.24, "angle_from_the_leaving_atom": 121}, {"atoms": "Ge3–O5", "group": "O(Ge)", "length_ang": 1.816, "bond_order": 0.74, "charge": -0.93, "hydrogen_bonds_accepted": 0, "angle_from_the_leaving_atom": 123}, {"atoms": "Ge3–F8", "group": "F", "length_ang": 2.231, "bond_order": 0.23, "charge": -0.68, "hydrogen_bonds_accepted": 1, "angle_from_the_leaving_atom": 80}], "other_changing_bonds": [{"atoms": "F8–H28", "length_ang": 1.478, "bond_order": 0.18}, {"atoms": "O10–H24", "length_ang": 1.313, "bond_order": 0.33}, {"atoms": "O10–H28", "length_ang": 1.025, "bond_order": 0.66}, {"atoms": "O11–H24", "length_ang": 1.129, "bond_order": 0.5}]}, {"point": "intermediate 1", "what": "an adduct", "molecules": "Ge₅H₁₂O₂F⁻ + H₃O⁺ + 2 H₂O", "free_energy_at_25_C_kJ_per_mol": {"ωB97M-V": 59.5, "PBE0-D3(BJ)": 61.1, "r²SCAN-D4": 51.7, "LC-ωPBE-D3(BJ)": 61.1, "ωB97M-V in C-PCM": 65.6}, "energy_without_thermal_terms_by_ωB97M-V_kJ_per_mol": -8.2, "centre": "Ge3", "centre's_charge": 0.94, "centre's_neighbours": [{"atoms": "Ge3–Ge7", "group": "GeH₃, which leaves", "length_ang": 2.443, "bond_order": 0.92, "charge": 0.24}, {"atoms": "Ge3–O2", "group": "O(Ge)", "length_ang": 1.86, "bond_order": 0.65, "charge": -0.86, "hydrogen_bonds_accepted": 1, "angle_from_the_leaving_atom": 116}, {"atoms": "Ge3–Ge4", "group": "GeH₃", "length_ang": 2.439, "bond_order": 0.93, "charge": 0.26, "angle_from_the_leaving_atom": 126}, {"atoms": "Ge3–O5", "group": "O(Ge)", "length_ang": 1.941, "bond_order": 0.55, "charge": -0.95, "hydrogen_bonds_accepted": 1, "angle_from_the_leaving_atom": 99}, {"atoms": "Ge3–F8", "group": "F", "length_ang": 2.047, "bond_order": 0.32, "charge": -0.7, "hydrogen_bonds_accepted": 0, "angle_from_the_leaving_atom": 85}], "imaginary_modes_counted_as_real_per_cm": ["78i"]}, {"point": "held point 1", "what": "No lower saddle was found for this part, in which Ge3–Ge7 breaks. In its place this is the structure relaxed with Ge3–Ge7 held apart, from which DFT falls to the bonded side when it's let go.", "force_left_on_that_bond_eV_per_ang": 0.05, "free_energy_at_25_C_kJ_per_mol": {"ωB97M-V": 123.8, "PBE0-D3(BJ)": 127.1, "r²SCAN-D4": 121.4, "LC-ωPBE-D3(BJ)": 143.7, "ωB97M-V in C-PCM": 147.0}, "energy_without_thermal_terms_by_ωB97M-V_kJ_per_mol": 64.3, "centre": "Ge3", "centre's_charge": 1.36, "centre's_neighbours": [{"atoms": "Ge3–Ge7", "group": "GeH₃, which leaves", "length_ang": 3.998, "bond_order": 0.04, "charge": -0.39}, {"atoms": "Ge3–O2", "group": "O(Ge)", "length_ang": 1.792, "bond_order": 0.76, "charge": -0.88, "hydrogen_bonds_accepted": 1, "angle_from_the_leaving_atom": 74}, {"atoms": "Ge3–Ge4", "group": "GeH₃", "length_ang": 2.444, "bond_order": 0.9, "charge": 0.29, "angle_from_the_leaving_atom": 78}, {"atoms": "Ge3–O5", "group": "O(Ge)", "length_ang": 1.785, "bond_order": 0.78, "charge": -0.9, "hydrogen_bonds_accepted": 1, "angle_from_the_leaving_atom": 77}, {"atoms": "Ge3–F8", "group": "F", "length_ang": 1.804, "bond_order": 0.58, "charge": -0.6, "hydrogen_bonds_accepted": 0, "angle_from_the_leaving_atom": 173}], "other_imaginary_modes_counted_as_real_per_cm": ["4i"]}, {"point": "intermediate 2", "what": "an intermediate with the bond broken and a new group on the centre", "molecules": "Ge₄H₉O₂F + GeH₃⁻ + H₃O⁺ + 2 H₂O", "free_energy_at_25_C_kJ_per_mol": {"ωB97M-V": 110.5, "PBE0-D3(BJ)": 112.2, "r²SCAN-D4": 105.1, "LC-ωPBE-D3(BJ)": 123.4, "ωB97M-V in C-PCM": 125.8}, "energy_without_thermal_terms_by_ωB97M-V_kJ_per_mol": 53.4, "centre": "Ge3", "centre's_charge": 1.37, "centre's_neighbours": [{"atoms": "Ge3–Ge7", "group": "GeH₃, which leaves", "length_ang": 4.561, "bond_order": 0, "charge": -0.33}, {"atoms": "Ge3–O2", "group": "O(Ge)", "length_ang": 1.781, "bond_order": 0.79, "charge": -0.9, "hydrogen_bonds_accepted": 1, "angle_from_the_leaving_atom": 106}, {"atoms": "Ge3–Ge4", "group": "GeH₃", "length_ang": 2.439, "bond_order": 0.9, "charge": 0.31, "angle_from_the_leaving_atom": 64}, {"atoms": "Ge3–O5", "group": "O(Ge)", "length_ang": 1.784, "bond_order": 0.77, "charge": -0.91, "hydrogen_bonds_accepted": 1, "angle_from_the_leaving_atom": 64}, {"atoms": "Ge3–F8", "group": "F", "length_ang": 1.801, "bond_order": 0.59, "charge": -0.59, "hydrogen_bonds_accepted": 0, "angle_from_the_leaving_atom": 150}]}, {"point": "saddle 2", "what": "Between the two ends of its descents, H26 moves from O9 to Ge7.", "unstable_mode_per_cm": "795i", "that_mode_mostly_changes": ["O9–H26", "Ge7–H26"], "free_energy_at_25_C_kJ_per_mol": {"ωB97M-V": 111.2, "PBE0-D3(BJ)": 111.0, "r²SCAN-D4": 102.1, "LC-ωPBE-D3(BJ)": 123.8, "ωB97M-V in C-PCM": 121.4}, "energy_without_thermal_terms_by_ωB97M-V_kJ_per_mol": 65.7, "centre": "Ge3", "centre's_charge": 1.37, "centre's_neighbours": [{"atoms": "Ge3–Ge7", "group": "GeH₃, which leaves", "length_ang": 4.975, "bond_order": 0, "charge": -0.19}, {"atoms": "Ge3–O2", "group": "O(Ge)", "length_ang": 1.783, "bond_order": 0.79, "charge": -0.91, "hydrogen_bonds_accepted": 1, "angle_from_the_leaving_atom": 106}, {"atoms": "Ge3–Ge4", "group": "GeH₃", "length_ang": 2.436, "bond_order": 0.91, "charge": 0.32, "angle_from_the_leaving_atom": 59}, {"atoms": "Ge3–O5", "group": "O(Ge)", "length_ang": 1.792, "bond_order": 0.74, "charge": -0.91, "hydrogen_bonds_accepted": 1, "angle_from_the_leaving_atom": 64}, {"atoms": "Ge3–F8", "group": "F", "length_ang": 1.799, "bond_order": 0.6, "charge": -0.58, "hydrogen_bonds_accepted": 0, "angle_from_the_leaving_atom": 150}], "other_changing_bonds": [{"atoms": "Ge7–H26", "length_ang": 1.932, "bond_order": 0.46}, {"atoms": "O9–H26", "length_ang": 1.173, "bond_order": 0.46}]}, {"point": "the products' complex", "molecules": "Ge₄H₉O₂F + GeH₄ + 3 H₂O", "free_energy_at_25_C_kJ_per_mol": {"ωB97M-V": -6.5, "PBE0-D3(BJ)": 11.5, "r²SCAN-D4": 4.2, "LC-ωPBE-D3(BJ)": -2.1, "ωB97M-V in C-PCM": 7.6}, "energy_without_thermal_terms_by_ωB97M-V_kJ_per_mol": -60.2, "centre": "Ge3", "centre's_charge": 1.36, "centre's_neighbours": [{"atoms": "Ge3–Ge7", "group": "GeH₄, which leaves", "length_ang": 4.47, "bond_order": 0, "charge": 0.39}, {"atoms": "Ge3–O2", "group": "O(Ge)", "length_ang": 1.784, "bond_order": 0.76, "charge": -0.9, "hydrogen_bonds_accepted": 1}, {"atoms": "Ge3–Ge4", "group": "GeH₃", "length_ang": 2.438, "bond_order": 0.91, "charge": 0.31}, {"atoms": "Ge3–O5", "group": "O(Ge)", "length_ang": 1.781, "bond_order": 0.79, "charge": -0.91, "hydrogen_bonds_accepted": 1}, {"atoms": "Ge3–F8", "group": "F", "length_ang": 1.803, "bond_order": 0.58, "charge": -0.59, "hydrogen_bonds_accepted": 0}]}], "barrier": {"at_25_C_kJ_per_mol": {"ωB97M-V": 123.8, "PBE0-D3(BJ)": 127.1, "r²SCAN-D4": 121.4, "LC-ωPBE-D3(BJ)": 143.7, "ωB97M-V in C-PCM": 147.0}, "range_over_the_methods_kJ_per_mol": 25.6, "that_range_as_percent_of_ωB97M-V's_barrier": 21, "by_ωB97M-V_it_runs": "from the separate reactants to held point 1", "its_parts_by_ωB97M-V_kJ_per_mol": {"energy_in_a_vacuum": 105.3, "the_continuum": -41.0, "zero_point_energy": 4.9, "thermal_enthalpy": -1.4, "minus_T_times_entropy": 56.1}, "the_same_rise_by_the_structures'_B3LYP-D4_kJ_per_mol": 130.9}, "rates": [{"celsius": 25, "barrier_by_ωB97M-V_kJ_per_mol": 123.8, "log10_of_the_rate_per_second_with_1_mol_per_L_of_etchant": {"ωB97M-V": -8.9, "PBE0-D3(BJ)": -9.5, "r²SCAN-D4": -8.5, "LC-ωPBE-D3(BJ)": -12.4, "ωB97M-V in C-PCM": -13.0}, "log10_of_the_dilute_rate_constant_from_the_separate_reactants_by_ωB97M-V_L_per_mol_s": -8.9}, {"celsius": 80, "barrier_by_ωB97M-V_kJ_per_mol": 134.6, "log10_of_the_rate_per_second_with_1_mol_per_L_of_etchant": {"ωB97M-V": -7.0, "PBE0-D3(BJ)": -7.5, "r²SCAN-D4": -6.7, "LC-ωPBE-D3(BJ)": -10.0, "ωB97M-V in C-PCM": -10.5}}], "other_minima": [{"point": "intermediate 3", "what": "an adduct", "molecules": "Ge₅H₁₃O₂F + 3 H₂O", "free_energy_at_25_C_kJ_per_mol": {"ωB97M-V": 11.6, "PBE0-D3(BJ)": 23.0, "r²SCAN-D4": 18.8, "LC-ωPBE-D3(BJ)": 17.9, "ωB97M-V in C-PCM": 19.8}, "energy_without_thermal_terms_by_ωB97M-V_kJ_per_mol": -55.2, "centre": "Ge3", "centre's_charge": 0.92, "centre's_neighbours": [{"atoms": "Ge3–Ge7", "group": "GeH₃, which leaves", "length_ang": 2.449, "bond_order": 0.93, "charge": 0.28}, {"atoms": "Ge3–O2", "group": "OH(Ge)", "length_ang": 2.445, "bond_order": 0.18, "charge": -0.83, "hydrogen_bonds_accepted": 0, "angle_from_the_leaving_atom": 89}, {"atoms": "Ge3–Ge4", "group": "GeH₃", "length_ang": 2.445, "bond_order": 0.93, "charge": 0.28, "angle_from_the_leaving_atom": 126}, {"atoms": "Ge3–O5", "group": "O(Ge)", "length_ang": 1.814, "bond_order": 0.75, "charge": -0.89, "hydrogen_bonds_accepted": 1, "angle_from_the_leaving_atom": 114}, {"atoms": "Ge3–F8", "group": "F", "length_ang": 1.892, "bond_order": 0.47, "charge": -0.62, "hydrogen_bonds_accepted": 1, "angle_from_the_leaving_atom": 98}]}], "net_reaction": {"about": "That bond's reaction with the neutral reagent, between separate molecules in the continuum with no explicit water, each at 1 mol/L but for water, which is pure. Against eight measured equilibria, ωB97M-V's net reactions are 28 kJ/mol (109%) too favourable for the four in which HF replaces a borate's OH, and 6 (47%) off on average for the rest. Against the NBS tables (Wagman et al., J. Phys. Chem. Ref. Data 11, Suppl. 2, 1982), ωB97M-V in SMD hydrates a lone HF 14 kJ/mol (43%) too weakly, and a water 4 kJ/mol (16%) too strongly, which by itself makes the side with HF too high.", "smiles": "F + [GeH3][O][Ge]([GeH3])([GeH3])[O][GeH3] >> [F][Ge]([GeH3])([O][GeH3])[O][GeH3] + [GeH4]", "free_energy_at_25_C_kJ_per_mol": {"ωB97M-V": -58.3, "PBE0-D3(BJ)": -42.8, "r²SCAN-D4": -57.6, "LC-ωPBE-D3(BJ)": -52.1, "ωB97M-V in C-PCM": -55.4}, "energy_without_thermal_terms_by_ωB97M-V_kJ_per_mol": -49.3}, "other_saddles_or_held_points": {"about": "These are the structures' own B3LYP-D4 energies, with no thermal terms, above the reactants' complex. None is on the paths above.", "list": [{"between": ["the reactants' complex", "an adduct"], "is_a_saddle": false, "energy_kJ_per_mol": 49.5, "changing_bonds_ang": ["Ge–O 3.46"]}, {"between": ["the reactants' complex", "intermediate 3"], "is_a_saddle": true, "energy_kJ_per_mol": 51.5, "changing_bonds_ang": ["Ge–F 2.30", "O–H 1.18", "O–H 1.23"]}, {"between": ["intermediate 3", "intermediate 2"], "is_a_saddle": true, "energy_kJ_per_mol": 152.7, "changing_bonds_ang": ["O–H 1.42", "Ge–Ge 3.17", "O–H 1.06"]}, {"between": ["the products' complex", "a side reaction's product"], "is_a_saddle": true, "energy_kJ_per_mol": 153.5, "changing_bonds_ang": ["Ge–Ge 3.64", "O–H 1.50", "Ge–H 2.55", "O–H 1.04", "O–H 1.08", "O–H 1.40"]}]}, "starts_in_the_search": 8957, "doubts": ["Some of these results are doubtful; see the notes after them."], "series": ["Ge–GeH₃, with GeH₃ or OGeH₃ on the centre, in which what changes is the number of OGeH₃ groups on the centre", "Ge(OGeH₃)₂(GeH₃)–GeH₃ with each etchant"], "structures_ang": {"the separate cluster": ["Ge 1.355 -1.612 1.815", "O 1.202 -0.003 0.991", "Ge 0.255 0.313 -0.527", "Ge 1.249 -0.912 -2.399", "Ge -0.002 2.745 -0.608", "O -1.348 -0.492 -0.255", "Ge -2.552 -0.132 1.053", "H 0.048 -1.889 2.579", "H 2.550 -1.450 2.767", "H 1.610 -2.682 0.737", "H 0.749 -0.321 -3.731", "H 2.783 -0.789 -2.339", "H 0.853 -2.399 -2.327", "H 1.380 3.412 -0.741", "H -0.868 3.133 -1.821", "H -0.684 3.235 0.684", "H -3.147 -1.495 1.439", "H -1.819 0.532 2.231", "H -3.613 0.807 0.452"], "the reactants' complex": ["Ge 0.340 -2.725 0.490", "O 0.243 -1.066 -0.280", "Ge -1.107 0.169 -0.136", "Ge -0.742 1.775 -1.942", "O -0.697 1.071 1.392", "Ge -0.814 0.471 3.109", "Ge -3.274 -0.959 0.104", "F 3.428 0.407 -2.269", "O 1.195 -1.236 -2.930", "O 2.590 0.288 -0.034", "O 1.529 2.564 0.984", "H -0.155 -2.594 1.937", "H 1.828 -3.082 0.396", "H -0.549 -3.659 -0.345", "H -1.468 3.083 -1.577", "H -1.331 1.214 -3.248", "H 0.760 2.048 -2.120", "H -1.965 -0.545 3.163", "H -1.094 1.730 3.942", "H 0.539 -0.168 3.462", "H -3.799 -1.298 -1.303", "H -3.132 -2.250 0.926", "H -4.251 0.003 0.803", "H 1.752 -0.243 -0.097", "H 1.992 -0.679 -2.861", "H 0.813 -1.198 -2.027", "H 2.292 1.173 0.309", "H 3.074 0.387 -1.288", "H 1.340 3.212 0.289", "H 0.665 2.106 1.151"], "saddle 1": ["Ge 0.292 1.439 -2.946", "O 0.345 1.068 -1.184", "Ge -0.902 -0.020 -0.214", "Ge -3.083 0.925 -0.780", "O -0.291 0.629 1.368", "Ge 0.326 2.313 1.584", "Ge -0.197 -2.186 -1.110", "F -2.010 -1.385 1.159", "O 2.545 -0.130 -0.281", "O -0.119 -2.142 2.613", "O 2.089 -1.377 1.922", "H -0.795 0.565 -3.604", "H -0.040 2.935 -3.099", "H 1.686 1.116 -3.513", "H -2.959 2.091 -1.785", "H -3.994 -0.153 -1.400", "H -3.760 1.455 0.502", "H -0.542 3.292 0.773", "H 0.171 2.560 3.097", "H 1.807 2.395 1.175", "H 0.694 -1.987 -2.358", "H 0.582 -3.041 -0.094", "H -1.450 -2.977 -1.544", "H 1.041 -1.704 2.183", "H 3.226 0.531 -0.083", "H 1.772 0.388 -0.656", "H -0.116 -3.112 2.590", "H -0.907 -1.842 2.030", "H 2.190 -0.865 1.031", "H 2.401 -0.781 2.625"], "intermediate 1": ["Ge 2.490 1.366 -0.343", "O 1.036 0.262 -0.423", "Ge 0.217 -0.495 1.066", "Ge -1.807 0.624 1.843", "O -0.667 -1.780 -0.088", "Ge 0.256 -2.807 -1.254", "Ge 1.594 -2.039 2.364", "F 1.198 0.964 2.115", "O -1.146 3.406 -1.251", "O -0.634 0.998 -2.123", "O -2.524 -0.625 -1.541", "H 2.937 1.399 -1.819", "H 3.563 0.721 0.542", "H 2.067 2.767 0.118", "H -3.118 -0.031 1.358", "H -1.799 2.095 1.368", "H -1.822 0.640 3.386", "H -0.426 -4.190 -1.263", "H 0.182 -2.154 -2.647", "H 1.715 -2.911 -0.774", "H 3.089 -1.832 2.041", "H 1.391 -1.754 3.867", "H 1.241 -3.520 2.103", "H -1.463 0.415 -1.949", "H -0.333 3.937 -1.240", "H -1.379 3.294 -0.313", "H -0.855 1.941 -1.827", "H 0.095 0.656 -1.431", "H -1.903 -1.119 -0.916", "H -3.198 -0.226 -0.970"], "held point 1": ["Ge 2.740 1.107 0.487", "O 0.947 1.317 0.090", "Ge -0.412 1.281 1.259", "Ge -0.138 0.069 3.363", "O -1.872 0.990 0.275", "Ge -3.534 0.545 0.934", "Ge 0.054 -2.482 -0.011", "F -0.581 3.042 1.613", "O -1.683 -0.056 -2.216", "O 0.603 1.001 -2.438", "O 2.230 -0.960 -2.802", "H 3.425 1.641 -0.775", "H 3.004 1.954 1.738", "H 2.969 -0.390 0.718", "H -0.215 1.114 4.488", "H 1.232 -0.612 3.309", "H -1.290 -0.937 3.438", "H -4.505 1.238 -0.028", "H -3.603 1.089 2.368", "H -3.616 -0.986 0.876", "H 0.040 -4.090 0.063", "H -0.773 -2.474 -1.402", "H 1.480 -2.467 -0.777", "H 3.144 -0.707 -2.595", "H -1.803 0.329 -1.308", "H -1.470 -0.995 -2.037", "H 0.723 1.206 -1.443", "H 1.273 0.250 -2.631", "H -0.340 0.564 -2.471", "H 1.970 -1.582 -2.085"], "intermediate 2": ["Ge 0.148 -1.819 3.063", "O -0.776 -1.284 1.570", "Ge -1.234 0.356 1.048", "Ge -2.820 0.359 -0.806", "O 0.302 1.258 0.955", "Ge 0.569 3.036 0.593", "Ge 0.561 0.892 -3.110", "F -1.985 1.060 2.526", "O 1.697 -1.538 -1.394", "O 2.534 -0.226 0.651", "O -0.382 -2.847 -0.599", "H 1.169 -2.834 2.535", "H 0.803 -0.571 3.671", "H -0.895 -2.453 3.993", "H -4.099 -0.281 -0.248", "H -3.041 1.815 -1.221", "H -2.193 -0.487 -1.918", "H -0.745 3.587 0.027", "H 1.725 3.059 -0.413", "H 0.943 3.675 1.940", "H -0.439 0.678 -4.331", "H -0.334 1.955 -2.342", "H 1.500 1.953 -3.840", "H -0.599 -2.334 0.223", "H 2.061 -1.073 -0.554", "H 1.333 -0.749 -2.010", "H 1.728 0.317 0.859", "H 2.712 -0.753 1.444", "H 0.874 -2.079 -1.107", "H -1.119 -2.671 -1.205"], "saddle 2": ["Ge 1.768 3.290 -0.758", "O 0.327 2.176 -0.520", "Ge -0.238 1.438 1.001", "Ge -2.510 0.559 0.936", "O 1.038 0.286 1.506", "Ge 2.181 0.357 2.938", "Ge -1.101 -3.350 -0.041", "F -0.032 2.753 2.209", "O 1.353 -1.488 -0.418", "O 0.545 0.068 -2.348", "O -1.909 -1.044 -2.958", "H 1.275 4.712 -0.457", "H 2.140 3.087 -2.232", "H 2.870 2.834 0.209", "H -2.742 -0.123 2.288", "H -2.556 -0.429 -0.230", "H -3.438 1.760 0.724", "H 2.963 -0.956 2.818", "H 1.317 0.428 4.204", "H 3.063 1.601 2.757", "H -2.000 -3.221 1.251", "H -2.251 -3.158 -1.122", "H -1.003 -4.927 -0.112", "H -2.022 -1.770 -2.316", "H 1.304 -0.855 0.363", "H 0.453 -2.223 -0.258", "H -0.347 -0.281 -2.587", "H 0.383 0.872 -1.803", "H -1.908 -1.482 -3.824", "H 1.078 -0.918 -1.218"], "the products' complex": ["Ge 1.824 2.497 -0.187", "O 0.623 1.129 0.005", "Ge -0.227 0.565 1.469", "Ge 0.299 -1.631 2.386", "O -1.957 0.864 1.176", "Ge -2.688 2.209 0.165", "Ge 2.910 -1.437 -1.007", "F 0.216 1.841 2.663", "O -3.233 -1.560 0.563", "O -1.369 -2.301 -1.394", "O -0.330 0.069 -2.315", "H 2.312 2.333 -1.630", "H 1.058 3.808 0.038", "H 2.937 2.284 0.849", "H -0.460 -1.719 3.717", "H 1.818 -1.658 2.590", "H -0.171 -2.687 1.386", "H -4.075 2.417 0.786", "H -2.760 1.693 -1.278", "H -1.781 3.440 0.304", "H 3.409 -0.528 0.126", "H 1.589 -2.103 -0.596", "H 3.964 -2.524 -1.291", "H 0.025 0.479 -1.488", "H 2.692 -0.600 -2.280", "H -2.607 -1.859 -0.135", "H -2.850 -0.704 0.852", "H -0.634 -2.705 -0.908", "H -0.994 -1.453 -1.742", "H 0.461 -0.160 -2.826"], "intermediate 3": ["Ge 1.972 -1.733 1.979", "O 1.121 -0.400 1.061", "Ge -1.166 -0.374 0.195", "Ge -0.251 -1.985 -1.401", "O -0.748 1.370 -0.079", "Ge -0.126 2.556 1.159", "Ge -1.971 -0.872 2.454", "F -2.855 -0.182 -0.637", "O 2.599 0.631 -1.000", "O 0.423 1.637 -2.453", "O -2.173 0.577 -3.271", "H 0.888 -2.778 2.267", "H 3.087 -2.266 1.067", "H 2.523 -1.104 3.269", "H 0.467 -3.089 -0.604", "H 0.747 -1.316 -2.357", "H -1.404 -2.613 -2.209", "H -0.439 1.994 2.553", "H -0.903 3.850 0.866", "H 1.379 2.731 0.915", "H -0.845 -0.761 3.493", "H -2.531 -2.307 2.449", "H -3.101 0.117 2.793", "H 1.912 0.989 -1.609", "H 3.008 -0.098 -1.490", "H 1.689 -0.028 0.337", "H -0.038 1.625 -1.569", "H 0.505 2.574 -2.688", "H -2.491 0.322 -2.383", "H -1.277 0.933 -3.108"]}, "notes_on_the_results": {"doubts": ["The highest point of the climb is held point 1, and no saddle, so the barrier is only a rough one."]}, "run_times": ["search by a learned potential (OrbMol-v2) plus a model of solvation (30 atoms): 657 s on 32 vCPUs (AMD EPYC).", "convergence of saddles, with the descents to their ends, by B3LYP-D4 in C-PCM water, in PySCF, 11 runs (30 atoms): 189 to 3,357 s each on 16 vCPUs (AMD EPYC, Intel Xeon).", "relaxation of the lowest candidates by B3LYP-D4 in C-PCM water, in PySCF, 6 runs (30 atoms): 271 to 1,143 s each on 16 vCPUs (AMD EPYC, Intel Xeon).", "vibrations by B3LYP-D4 in C-PCM water, in PySCF, 8 runs (30 atoms): 1,199 to 2,316 s each on 32 vCPUs (AMD EPYC, Intel Xeon).", "def2-TZVPD single points in PySCF, in four functionals in SMD water, and in ωB97M-V also in C-PCM and a vacuum, 9 runs (30 atoms): 833 to 1,448 s each on 8 vCPUs (AMD EPYC, Intel Xeon).", "search by a learned potential (OrbMol-v2) plus a model of solvation, 3 runs (11 to 19 atoms): 180 to 279 s each on 16 vCPUs (AMD EPYC).", "relaxation of the lowest candidates by B3LYP-D4 in C-PCM water, in PySCF, 2 runs (16 to 19 atoms): 349 to 475 s each on 8 vCPUs (AMD EPYC, Intel Xeon).", "vibrations by B3LYP-D4 in C-PCM water, in PySCF, 2 runs (16 to 19 atoms): 371 to 982 s each on 16 vCPUs (AMD EPYC).", "relaxation of the lowest candidates by B3LYP-D4 in C-PCM water, in PySCF, 3 runs (2 to 11 atoms): 12 to 117 s each on 4 vCPUs (AMD EPYC).", "vibrations by B3LYP-D4 in C-PCM water, in PySCF, 3 runs (2 to 11 atoms): 7 to 113 s each on 4 vCPUs (AMD EPYC).", "search by a learned potential (OrbMol-v2) plus a model of solvation, 2 runs (2 to 5 atoms): 11 to 15 s each on 4 vCPUs (AMD EPYC).", "def2-TZVPD single points in PySCF, in four functionals in SMD water, and in ωB97M-V also in C-PCM and a vacuum, 5 runs (2 to 19 atoms): 11 to 444 s each on 4 vCPUs (AMD EPYC, Intel Xeon)."]}